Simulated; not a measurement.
{"formula": "Na2CeCu2Te4", "space_group": "C2/m", "property": "relaxed structure and formation energy", "method": {"name": "r²SCAN+rVV10", "program": "dft", "known_error": "On compounds with a large volume per atom in our tests, it missed measured formation enthalpies by 0.06 eV per atom and volumes by 1.7% on average. Its competing phases and elements may have used any of our builds. Put on one zero, their energies agreed within 0.13 meV per atom in nine of ten, but about one magnetic run in fifty ended in another state."}, "notes": ["A learned potential took the relaxation's first steps, and DFT finished it. No distortion of lower symmetry was looked for, except any that an order of spins or orbitals brings, so the crystal may be unstable against one.", "The values with spin–orbit coupling rest on a further run, with no atom moved and the spins started along c. All the others leave it out.", "The hull is built from a list of measured and predicted phases of these elements, in the same method. Most of those were relaxed by a learned potential and then loosely by DFT, which in a few left the potential's cell as it was.", "In our tests the cohesive energies of 22 transition metals missed by 0.4 eV per atom on average, and a compound carries its elements' errors in proportion.", "The states at the Fermi level are averaged over about 0.1 eV.", "A label such as Te1 counts that element's sites, in the structure's order.", "The formation energy is relative to bcc Na, fcc Ce, fcc Cu and trigonal Te.", "Our list of phases has no other structure of this formula, so none was compared.", "r²SCAN leaves the 4f electron of trivalent Ce at the Fermi level, which can make an insulator a metal. A partly filled 4f shell has several states in r²SCAN, and a calculation can end in one that is up to 0.1 eV per atom above the lowest.", "The moment on Ce is the spin alone, without the orbital moment, which opposes the spin and is usually larger."], "caution": "Some of these results are doubtful; see the notes after them.", "values": {"formation_energy_eV_per_atom": -0.882, "energy_above_hull_meV_per_atom": 36, "cohesive_energy_eV_per_atom": 3.65, "band_gap_eV": 0.0, "states_at_fermi_level_per_eV_per_atom": 0.47, "unenhanced_sommerfeld_coefficient_mJ_per_K2_per_mol_of_atoms": 1.1, "density_g_per_cm3": 5.57, "volume_Å3_per_atom": 27.26, "magnetic_order": "antiferromagnetic", "kind_of_order_is_decided_in_this_method": false, "net_moment_μB_per_formula_unit": 0.0, "formation_energy_with_spin_orbit_eV_per_atom": -0.88, "band_gap_with_spin_orbit_eV": 0.0, "states_at_fermi_level_with_spin_orbit_per_eV_per_atom": 0.48, "dimensions_of_bonding": 3, "is_polar": false, "nearest_neighbours_Å": {"Cu–Te": 2.64, "Ce–Te": 3.06, "Na–Te": 3.22}, "neighbours": {"Na": "7 Te at 3.22 to 3.62 Å and 1 Cu at 3.59 Å", "Ce": "6 Te (4 at 3.06 and 2 at 3.10 Å) [CeTe₆ octahedron, angles 86 to 94°]", "Cu": "4 Te (2 at 2.64 and 2 at 2.66 Å) and 2 Cu at 2.79 Å [CuTe₄ tetrahedron, angles 97 to 117°]", "Te1": "3 Cu (2 at 2.64 and 1 at 2.66 Å), 1 Ce at 3.10 Å and 3 Na (2 at 3.22 and 1 at 3.62 Å)", "Te2": "1 Cu at 2.66 Å, 2 Ce at 3.06 Å and 4 Na (2 at 3.36 and 2 at 3.38 Å)"}, "shortest_distances_of_other_pairs_Å": {"Ce–Cu": 3.65, "Na–Na": 3.68}, "lowest_mixture_of_other_formulas": [{"formula": "Na3Cu4Te4", "space_group": "Pbam", "share_of_atoms": 0.45, "formation_energy_eV_per_atom": -0.514, "structure_is_by_analogy": true}, {"formula": "NaCeTe2", "space_group": "Fd-3m", "share_of_atoms": 0.398, "formation_energy_eV_per_atom": -1.569, "structure_is_by_analogy": true}, {"formula": "Cu5Te4", "space_group": "Pmm2", "share_of_atoms": 0.105, "formation_energy_eV_per_atom": -0.076, "structure_is_from": "our own calculations"}, {"formula": "CeTe3", "space_group": "Cmcm", "share_of_atoms": 0.047, "formation_energy_eV_per_atom": -1.173, "structure_is_from": "the Materials Project"}], "energy_above_that_mixture_meV_per_atom": 36}, "structure": {"cell": {"a": 15.596, "b": 4.198, "c": 8.164, "beta": 113.36}, "sites": [["Na", "4i", 0.1268, 0, 0.5593], ["Ce", "2a", 0, 0, 0], ["Cu", "4i", 0.3087, 0, 0.9995], ["Te", "4i", 0.2151, 0, 0.2102], ["Te", "4i", 0.48, 0, 0.2561]], "relaxed_in": "r²SCAN+rVV10", "before_relaxation": {"source": "a calculated one, made by putting other elements into a structure from the Materials Project or the Crystallography Open Database and relaxing it with the learned potential PET-OMat", "space_group": "C2/m", "cell": {"a": 15.524, "b": 4.293, "c": 8.076, "beta": 110.58}, "sites": [["Na", "4i", 0.133, 0, 0.5649], ["Ce", "2a", 0, 0, 0], ["Cu", "4i", 0.312, 0, 0.9991], ["Te", "4i", 0.2097, 0, 0.2089], ["Te", "4i", 0.4769, 0, 0.2539]]}}, "notes_on_the_results": {"notes": ["Through its 7 Te, Na shares faces with 3 Na and 1 Ce, edges with 4 Na, 1 Ce and 3 Cu, and corners with 6 Ce and 7 Cu. Through its 6 Te, Ce shares faces with 2 Na, edges with 2 Na, 2 Ce and 4 Cu, and corners with 12 Na and 2 Cu. Through its 4 Te, Cu shares edges with 3 Na, 2 Ce and 2 Cu, and corners with 7 Na, 1 Ce and 2 Cu (Cu–Te–Cu 105°).", "The magnetic order is undecided, since the lowest states are too close to rank with confidence. DFT often gives a metal weak moments that the real one lacks, so this one's may not be real."]}, "run_times": {"relaxation_and_ground_state": ["The learned potential PET-MAD, first guess at the structure, which DFT may not use (9 atoms): 11 s on 4 vCPUs (AMD EPYC).", "r²SCAN+rVV10 single point, 8 runs: from 13 s (9 atoms, 48 k-points, spin-polarised) to 72 s (9 atoms, 480 k-points, spin-polarised) on 4 vCPUs, summing to 4.6 min.", "r²SCAN+rVV10 single point, 3 runs (18 atoms, spin-polarised): from 4 s (80 k-points, light settings) to 5 s (240 k-points) on one H100 GPU, summing to 13 s.", "r²SCAN+rVV10 single point, 5 runs (spin-polarised): from 24 s (9 atoms, 432 k-points) to 2.3 min (18 atoms, 72 k-points, light settings) on 16 vCPUs, summing to 4.6 min.", "r²SCAN+rVV10 relaxation, 2 runs (spin-polarised, 5 steps): 17 s (9 atoms, 160 k-points) and 3.3 min (18 atoms, 100 k-points) on 16 vCPUs.", "r²SCAN+rVV10 relaxation, 2 runs (9 atoms, spin-polarised): 6 s (432 k-points, 4 steps) and 8 s (480 k-points, 7 steps) on one H100 GPU.", "r²SCAN+rVV10 single point (36 atoms, 40 k-points, spin-polarised, light settings): 28 s on one H100 GPU.", "r²SCAN+rVV10 relaxation (18 atoms, 96 k-points, spin-polarised, 8 steps): 7.9 min on 16 vCPUs (Intel Xeon 6975P-C).", "r²SCAN+rVV10 single point with band energies (18 atoms, 240 k-points, bands at 154 k-points, spin-polarised): 6 s on one H100 GPU.", "r²SCAN+rVV10 single point with density of states (18 atoms, 48 k-points, 384-point k-mesh for the density of states, spin-polarised): 5 s on one H100 GPU.", "r²SCAN+rVV10+SOC single point with density of states (18 atoms, 48 k-points, 384-point k-mesh for the density of states): 10 s on one H100 GPU.", "Together these used 4.6 vCPU-hours and 75 s of an H100."]}}